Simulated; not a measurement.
{"formula": "Zr2MoRu5B2", "space_group": "P4/mbm", "property": "Bader charges", "method": {"name": "r²SCAN, with Bader's analysis of the density", "program": "our DFT code", "known_error": "In our tests on over 100 crystals, our DFT code's and VASP's mean charges of an element differed by 0.01 e in the median, and by about 0.3 e at most, in perchlorates, where our DFT code's match a calculation with all the electrons."}, "notes": ["Sites are numbered by element in the order of the structure's list, and are given only where an element's atoms differ by 0.05 e or more.", "A Bader charge is not an oxidation state: in a salt it's usually smaller, and in an alloy it also counts how the atoms share the space.", "Our own script averages the atoms' charges, and gives any maximum of the density on a bond between two like atoms of a non-metal or metalloid to those atoms.", "Electrons between the atoms, as in an electride, count as an atom's unless the density has a maximum there."], "values": {"mean_charges_e": {"Zr": 1.71, "Mo": 0.67, "Ru": -0.67, "B": -0.38}, "charges_of_unlike_sites_e": {"Ru1": -0.53, "Ru2": -0.7}, "mean_basin_volumes_Å3": {"Zr": 12.3, "Mo": 13.8, "Ru": 16.4, "B": 7.9}}, "structure": {"cell": {"a": 9.42, "c": 3.065}, "sites": [["Zr", "4g", 0.1759, 0.6759, 0], ["Mo", "2a", 0, 0, 0], ["Ru", "2c", 0, 0.5, 0.5], ["Ru", "8j", 0.0708, 0.2165, 0.5], ["B", "4g", 0.3788, 0.8788, 0]], "relaxed_in": "r²SCAN", "starting_structure": "a calculated one from the Alexandria database"}, "ground_state": {"method": "r²SCAN", "program": "our DFT code", "energy_above_hull_meV_per_atom": 0, "magnetic_order": "none"}, "run_times": {"this_property": ["Our DFT code, r²SCAN single point with Bader charges (20 atoms, 324 k-points): 29 s on 16 vCPUs (Intel Xeon)."]}}